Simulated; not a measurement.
{"formula": "La2Ag3InGa4", "space_group": "P-4m2", "property": "relaxed structure and formation energy", "method": {"name": "r²SCAN", "program": "dft", "known_error": "On alloys and other crystals with few anions or none in our tests, it missed measured formation enthalpies by 0.05 eV per atom and volumes by 1.5% on average. Its competing phases and elements may have used any of our builds. Put on one zero, their energies agreed within 0.13 meV per atom in nine of ten, but about one magnetic run in fifty ended in another state."}, "notes": ["A learned potential took the relaxation's first steps, and DFT finished it. No distortion of lower symmetry was looked for, except any that an order of spins or orbitals brings, so the crystal may be unstable against one.", "The hull is built from a list of measured and predicted phases of these elements, in the same method. Most of those were relaxed by a learned potential and then loosely by DFT, which in a few left the potential's cell as it was.", "In our tests the cohesive energies of 22 transition metals missed by 0.4 eV per atom on average, and a compound carries its elements' errors in proportion.", "The states at the Fermi level are averaged over about 0.1 eV.", "A label such as Ag1 counts that element's sites, in the structure's order.", "The formation energy is relative to double hcp La, fcc Ag, tetragonal In and α-Ga.", "Our list of phases has no other structure of this formula, so none was compared."], "structure": {"cell": {"a": 4.429, "c": 11.021}, "sites": [["La", "2g", 0, 0.5, 0.2584], ["Ag", "1a", 0, 0, 0], ["Ag", "2g", 0, 0.5, 0.6258], ["In", "1b", 0.5, 0.5, 0], ["Ga", "1c", 0.5, 0.5, 0.5], ["Ga", "1d", 0, 0, 0.5], ["Ga", "2g", 0, 0.5, 0.8543]], "relaxed_in": "r²SCAN", "before_relaxation": {"source": "a calculated one from the Alexandria database", "space_group": "P-4m2", "cell": {"a": 4.434, "c": 11.229}, "sites": [["La", "2g", 0, 0.5, 0.2564], ["Ag", "1a", 0, 0, 0], ["Ag", "2g", 0, 0.5, 0.6283], ["In", "1b", 0.5, 0.5, 0], ["Ga", "1c", 0.5, 0.5, 0.5], ["Ga", "1d", 0, 0, 0.5], ["Ga", "2g", 0, 0.5, 0.854]]}}, "values": {"formation_energy_eV_per_atom": -0.481, "energy_above_hull_meV_per_atom": 42, "cohesive_energy_eV_per_atom": 3.5, "band_gap_eV": 0.0, "states_at_fermi_level_per_eV_per_atom": 0.38, "unenhanced_sommerfeld_coefficient_mJ_per_K2_per_mol_of_atoms": 0.89, "density_g_per_cm3": 7.64, "volume_Å3_per_atom": 21.62, "magnetic_order": "none", "dimensions_of_bonding": 3, "is_polar": false, "nearest_neighbours_Å": {"Ag–Ga": 2.52, "In–Ga": 2.74, "La–Ga": 3.37}, "neighbours": {"La": "8 Ga (4 at 3.37 and 4 at 3.46 Å), 6 Ag (4 at 3.38 and 2 at 3.61 Å) and 2 In at 3.61 Å", "Ag1": "4 Ga at 2.74 Å, 4 In at 3.13 Å and 4 La at 3.61 Å [distorted cuboctahedron]", "Ag2": "5 Ga (1 at 2.52 and 4 at 2.61 Å) and 4 La at 3.38 Å", "In": "4 Ga at 2.74 Å, 4 Ag at 3.13 Å and 4 La at 3.61 Å [distorted cuboctahedron]", "Ga1 and Ga2": "4 Ag at 2.61 Å, 4 Ga at 3.13 Å and 4 La at 3.46 Å", "Ga3": "3 Ag (1 at 2.52 and 2 at 2.74 Å), 2 In at 2.74 Å and 4 La at 3.37 Å"}, "lowest_mixture_of_other_formulas": [{"formula": "LaAgInGa2", "space_group": "I-4m2", "share_of_atoms": 0.5, "formation_energy_eV_per_atom": -0.555, "structure_is_from": "Alexandria"}, {"formula": "LaGa2", "space_group": "P6/mmm", "share_of_atoms": 0.3, "formation_energy_eV_per_atom": -0.819, "structure_is_from": "the Materials Project"}, {"formula": "Ag", "share_of_atoms": 0.2}], "energy_above_that_mixture_meV_per_atom": 42}, "notes_on_the_results": {"notes": ["No lower state came from starting with parallel or opposed spins."]}, "run_times": {"relaxation_and_ground_state": ["The learned potential PET-MAD, first guess at the structure, which DFT may not use (10 atoms): 13 s on 4 vCPUs (Intel Xeon).", "r²SCAN single point, 9 runs: from 16 s (10 atoms, 144 k-points, light settings) to 57 s (20 atoms, 72 k-points, spin-polarised, light settings) on 4 vCPUs (AMD EPYC), summing to 5.1 min.", "r²SCAN single point, 2 runs (20 atoms, 72 k-points, spin-polarised, light settings): 25 to 34 s each on 16 vCPUs (AMD EPYC).", "r²SCAN relaxation (10 atoms, 196 k-points, 4 steps): 12 s on 16 vCPUs (AMD EPYC).", "r²SCAN single point with band energies (10 atoms, 196 k-points, bands at 121 k-points): 11 s on 16 vCPUs (AMD EPYC).", "Together these used 43 vCPU-minutes."]}}